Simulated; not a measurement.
{"formula": "Ba2EuCl7", "space_group": "P2_1/c", "property": "magnetic ground state among collinear orders", "method": {"name": "r²SCAN+rVV10", "program": "dft", "known_error": "On compounds whose moments are Eu's in our tests, it told rightly whether a magnet has a net moment or is an antiferromagnet in 40 of 65, gave a net moment to 25 of the 51 antiferromagnets, and gave moments to all 6 that have no magnetic order. Its competing phases and elements may have used any of our builds. Put on one zero, their energies agreed within 0.13 meV per atom in nine of ten, but about one magnetic run in fifty ended in another state."}, "notes": ["The moments are spins alone, and a site's is that within a sphere whose radius is about 0.4 of its atom's shortest bond.", "A label such as Cl1 counts that element's sites, in the structure's order.", "r²SCAN puts Eu's filled 4f levels too high, which narrows the gap of a compound of divalent Eu or closes it, and its volume can be 5% too small. It also binds trivalent Eu too weakly, by about 0.6 eV for each Eu atom beyond its usual error, in our test against measurement.", "Beside the open 4f shell of trivalent Ce, Eu or Yb, the gap in r²SCAN+rVV10 usually opens at the 4f levels, and was 4 to 8 times too narrow in our tests on five oxides."], "caution": "Some of these results are doubtful; see the notes after them.", "structure": {"cell": {"a": 6.76, "b": 15.627, "c": 10.562, "beta": 90.84}, "sites": [["Ba", "4e", 0.2344, 0.062, 0.3254], ["Ba", "4e", 0.2332, 0.7217, 0.4483], ["Eu", "4e", 0.2881, 0.1251, 0.7859], ["Cl", "4e", 0.0102, 0.2419, 0.3059], ["Cl", "4e", 0.0106, 0.1036, 0.584], ["Cl", "4e", 0.2094, 0.5455, 0.2861], ["Cl", "4e", 0.2179, 0.1435, 0.0387], ["Cl", "4e", 0.3473, 0.57, 0.6215], ["Cl", "4e", 0.4936, 0.604, 0.9312], ["Cl", "4e", 0.4942, 0.7265, 0.2025]], "relaxed_in": "r²SCAN+rVV10", "starting_structure": "a measured one from the Crystallography Open Database"}, "values": {"magnetic_order": "ferromagnetic", "kind_of_order_is_decided_in_this_method": false, "net_moment_μB_per_formula_unit": 6.0, "magnetisation_T": 0.25, "site_moments_μB": {"Eu": 6.16, "Cl1": -0.03, "Cl3": -0.04, "Cl4": -0.04, "Cl6": -0.04, "Cl7": -0.04}, "list_of_orders": [{"order": "spins opposed in none of the Eu–Eu pairs at 6.57 Å, none at 6.60 Å and all at 6.76 Å", "energy_meV_per_magnetic_atom": -0.5}, {"order": "spins opposed in half of the Eu–Eu pairs at 6.57 Å, none at 6.60 Å and all at 6.76 Å", "energy_meV_per_magnetic_atom": -0.2}, {"order": "spins opposed in all of the Eu–Eu pairs at 6.57 Å, none at 6.60 Å and all at 6.76 Å", "energy_meV_per_magnetic_atom": -0.1}, {"order": "spins opposed in half of the Eu–Eu pairs at 6.57 Å, all at 6.60 Å and all at 6.76 Å", "energy_meV_per_magnetic_atom": -0.1}, {"order": "parallel spins", "energy_meV_per_magnetic_atom": 0}]}, "ground_state": {"method": "r²SCAN+rVV10", "program": "dft", "energy_above_hull_meV_per_atom": 21}, "notes_on_the_results": {"notes": ["By their coarse meshes of k-points, the list's energies can be several meV off.", "The lowest orders that were compared lie within 1 meV per magnetic atom of each other, so in this method the crystal would order only below about 10 K, if at all, unless other pairs of spins couple more strongly.", "Learned potentials relaxed some other structures of this formula and put them higher, and DFT didn't calculate them, so one may still be lower.", "Its Eu has a moment of about 6 μB, which marks it as trivalent, or nearly so. The real trivalent ion has no moment in its ground state, since its orbital moment, which is left out here, cancels its spin. r²SCAN+rVV10 also puts its one empty majority-spin 4f level at or just above the Fermi level, which closes any real gap or makes it far too narrow.", "The magnetic order is undecided, since the lowest states are too close to rank with confidence. One of them has opposed spins and no net moment, and the values are for another.", "No state is clearly lower than this one, of those found from 13 collinear starts. The list's distances and energies, per Eu, are from rougher runs with fewer k-points, on the structure relaxed from parallel spins. With the full k-points, and relaxed only where that promised a gain, the best other state lies 0.4 meV per Eu lower. That is so slight that parallel spins are shown by convention. The gap depends on the order: in r²SCAN+rVV10 and on the same k-points, another state, with opposed spins and no net moment, has a gap that is 0.07 eV wider. The list leaves out further states, from 0.0 up."]}}